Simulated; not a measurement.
{"fragment": "P2", "formula": "P2", "face": "θ-CuAl₂(001)", "about": "Part of a survey of atoms and small clusters of C, B, Si and P, some with N or O, which a precursor or co-reactant might leave in the thermal atomic layer deposition of CuAl2 on itself. The slab was cut from the crystal at rev-vdW-DF2's lattice (a = 6.044, c = 4.870 Å), and is 7.1 Å thick, with its lowest 55% of atoms held and Al outermost. In rev-vdW-DF2 it had the lowest surface energy of 29 endings of 9 low-index faces that aren't polar, each in its smallest cell, at chemical potentials midway between those of the film's equilibria with its two neighbouring solids. In rev-vdW-DF2's tests of this slab with Cl, CO and an adatom, a finer k-mesh than the energies' moved an energy of adsorption by up to 0.07 eV (5.8%), a wider cell (where the site was the same) by 0.02 eV (1.8%), and more held layers by 0.10 eV (8.0%), where the percentages are of those energies' mean size. The film is taken to be this form of the crystal, though it may grow in another, or be amorphous.", "method": "Plane-wave PAW DFT. rev-vdW-DF2 made the structures and vibrations, from starts that learned potentials proposed, and r²SCAN+rVV10, optB88-vdW and RPBE are single points on those structures. optB88-vdW is close kin to rev-vdW-DF2, so their agreement shows little, and RPBE has no dispersion, so it binds large fragments too weakly. A star marks what is adsorbed. Each fragment is alone in its cell on a clean face, where a film that grows is crowded and rough. Energies are electronic, with no zero-point energy unless they say so. The slab is Al64Cu24, with its lowest 48 atoms held, in a cell of 1.46 nm² by 22.5 Å, with a dipole correction. Its k-mesh is 3×3 for structures and 3×3 for energies, which are extrapolated from a Gaussian smearing of 0.2 eV. Each energy had a search for lower electronic states. rev-vdW-DF2's also tested for a magnet, and the other methods have spin only where it found one. Free molecules and solids were relaxed in rev-vdW-DF2 too, in cells and meshes of their own, and each method has one cutoff for them and the slab. Atoms count as bonded within 1.22 times the sum of their covalent radii plus 0.1 Å, and hollows of different stacking aren't told apart. Wavenumbers are with the slab held still, so by the reduced mass the stretch of a bond to one of its atoms is too low, by up to about half where that atom is much the lighter.", "search": "The learned potential PET-MAD relaxed 40 starts, which were made by docking it at random sites. It then tried 16 changes to the lowest. Another learned potential relaxed 48 more starts. DFT relaxed 4 of the proposed structures.", "known_errors": ["Against 9 binding energies of H, O and small molecules on Ru, Rh and Ir, derived from measurements, the mean absolute error was 0.33 eV (29% of the mean size) in rev-vdW-DF2, 0.49 (43%) in r²SCAN+rVV10, 0.33 (29%) in optB88-vdW and 0.29 (25%) in RPBE. In rev-vdW-DF2, all of them were too strong. RPBE's error is mostly that of NH₃ and two alkanes, which it binds too weakly or not at all. In rev-vdW-DF2, 7 differences between them of over 0.2 eV (0.61 on average) were 25% off, and 100% had the right sign. So rev-vdW-DF2 missed our pass mark (0.2 eV and 25%, with differences under 50% off and 85% right in sign). Trends between faces are barely tested. No measured case had a halogen, a precursor or a large ligand, or was on Mo or a compound.", "No measured case had B, Si, P, a bare cluster or a C–C scission, and the error in an energy of formation grows with each atom.", "A random 75 early fragments were searched again, about three times as hard and from another seed. In rev-vdW-DF2 that found a state over 0.1 eV lower (3% of a mean formation energy) in 6 of them, by at most 0.8 eV. The larger ones among them had had about 50 to 65 starts on PET-MAD, where later ones have 112."], "first_starts_that_became_something_else_on_PET-MAD": {"2 P*": 17}, "formation_energy_eV": {"reaction": "2 PH3(g) → P2* + 3 H2(g)", "rev-vdW-DF2": -1.7, "r²SCAN+rVV10": -1.6, "optB88-vdW": -1.83, "RPBE": -1.28, "range": "0.55 eV, 34% of their mean size (0.23 eV without RPBE)", "signs": "agree"}, "formation_energy_per_atom_eV": {"rev-vdW-DF2": -0.85, "r²SCAN+rVV10": -0.8, "optB88-vdW": -0.91, "RPBE": -0.64}, "in_rev-vdW-DF2": {"bonded": "P to 2 Al (×2)", "bonds_to_the_slab_Å": {"P1–Al(s)": [2.32, 2.45], "P2–Al(s)": [2.32, 2.45]}, "own_bonds_Å": {"P1–P2": 2.24}, "bader_charge_e": -2.3, "bader_charges_e": {"P1": -1.15, "P2": -1.15}, "work_function_eV": {"clean": 4.06, "with_it": 4.51}, "largest_move_of_a_slab_atom_Å": 0.71, "wavenumbers_cm-1": "91 203 230 278 289 390", "poses_and_their_eV_above_it_on_the_structures_mesh": [["P to 2 Al (×2)", 0.0], ["P to 2 Al and 1 Cu; P to 2 Al", 0.12], ["P to 2 Al and 1 Cu (×2)", 0.2]], "structure_Å": "P1 0.00 0.00 2.11; P2 0.20 -2.23 2.11; Al(s) -1.61 0.66 0.39; Al(s) 1.45 0.28 0.32; Al(s) -1.25 -2.51 0.32; Al(s) 1.81 -2.90 0.39"}, "doubts": ["Some of these results are doubtful; see the notes after them."], "notes_on_the_results": {"doubts": ["It moves distant atoms of the slab by up to 0.43 Å, so its energy may include a change of the face itself.", "In DFT 1 of its 4 starts didn't stay whole, and the lowest of those became 2 P*, so this minimum may be a high and short-lived one, whose energy is no guide to how strongly the face binds it."]}, "run_times": ["a search for a fragment's poses with the learned potential PET-MAD (90 atoms): 475 s on 16 vCPUs (Intel Xeon).", "relaxations with a learned potential, and not DFT (90 atoms): 6 s on one shared H100.", "rev-vdW-DF2 relaxation of a slab, 5 runs (88 to 90 atoms): 45 to 146 s each on 16 vCPUs (AMD EPYC, Intel Xeon).", "rev-vdW-DF2 single point on a slab, with a search for lower electronic states, 3 runs (88 to 90 atoms): 23 to 1,190 s each on 16 vCPUs (AMD EPYC, Intel Xeon).", "r²SCAN+rVV10 single point on a slab, with a search for lower electronic states, 2 runs (88 to 90 atoms): 96 to 172 s each on 16 vCPUs (AMD EPYC, Intel Xeon).", "optB88-vdW single point on a slab, with a search for lower electronic states, 2 runs (88 to 90 atoms): 29 to 109 s each on 16 vCPUs (AMD EPYC, Intel Xeon).", "RPBE single point on a slab, with a search for lower electronic states, 2 runs (88 to 90 atoms): 28 to 29 s each on 16 vCPUs (AMD EPYC).", "rev-vdW-DF2 force constants of an adsorbate by finite differences in the DFT code (90 atoms): 362 s on 16 vCPUs (Intel Xeon)."]}